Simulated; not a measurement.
{"formula": "VCrRu", "space_group": "P4/nmm", "property": "magnetic ordering temperature, exchange couplings and magnons", "method": {"name": "r²SCAN linear response, with a classical Monte Carlo", "program": "The DFT code and UppASD 6.0.2"}, "notes": ["The spins are turned slightly, with all the electrons free to relax, and the energy is mapped on E = −Σ J e·e over pairs of unit vectors, so a positive J favours parallel spins.", "The Curie–Weiss temperature is much rougher than an ordering temperature, and can have the wrong sign where couplings compete.", "A coupling's neighbours are the number of such pairs that an atom of its first site has, on average.", "The remaining notes are on the crystal's structure and ground state.", "r²SCAN puts the magnetic metals Cr, Fe and Co too low in energy beside many of their compounds, so one that has been made can seem unstable, most of all where that element is among its competing phases.", "r²SCAN can give a metal moments that are too large, or that the real one lacks, and can choose the wrong order."], "caution": "Some of these results are doubtful; see the notes after them.", "structure": {"origin_choice": 2, "cell": {"a": 2.938, "c": 9.159}, "sites": [["V", "2c", 0.25, 0.25, 0.2456], ["Cr", "2c", 0.25, 0.25, 0.923], ["Ru", "2c", 0.25, 0.25, 0.6061]], "relaxed_in": "r²SCAN", "starting_structure": "a calculated one from the Alexandria database"}, "values": {"neel_temperature_K": 1310, "mean_field_temperature_K": 2510, "curie_weiss_temperature_K": -3560, "model_keeps_the_order": true, "magnon_bandwidth_meV": 1120, "fastest_magnon_speed_km_per_s": 210, "slowest_magnon_speed_km_per_s": 88, "mean_spins_with_what_they_induce_μB": {"V": 0.42, "Cr": 1.83}, "chief_couplings": [{"pair": "Cr–Cr", "distance_Å": 2.51, "neighbours": 4, "spins": "opposed", "J_meV": -156.1}, {"pair": "Cr–Cr", "distance_Å": 2.94, "neighbours": 4, "spins": "parallel", "J_meV": -15.7}, {"pair": "Cr–Cr", "distance_Å": 4.15, "neighbours": 4, "spins": "parallel", "J_meV": -14.3}, {"pair": "Cr–Cr", "distance_Å": 4.85, "neighbours": 8, "spins": "opposed", "J_meV": -9.3}, {"pair": "V–Cr", "distance_Å": 2.59, "neighbours": 4, "spins": "opposed", "J_meV": -63.9}, {"pair": "V–Cr", "distance_Å": 2.95, "neighbours": 1, "spins": "parallel", "J_meV": -13.2}, {"pair": "V–Cr", "distance_Å": 4.17, "neighbours": 4, "spins": "parallel", "J_meV": -4.9}, {"pair": "V–V", "distance_Å": 2.94, "neighbours": 4, "spins": "parallel", "J_meV": -1.7}, {"pair": "V–V", "distance_Å": 4.15, "neighbours": 4, "spins": "parallel", "J_meV": 1.2}, {"pair": "V–V", "distance_Å": 6.57, "neighbours": 8, "spins": "parallel", "J_meV": 1.3}, {"pair": "V–V", "distance_Å": 6.57, "neighbours": 8, "spins": "parallel", "J_meV": 0.3}]}, "ground_state": {"method": "r²SCAN", "program": "dft", "energy_above_hull_meV_per_atom": 98, "magnetic_order": "antiferromagnetic"}, "notes_on_the_results": {"notes": ["The state that began with all its spins parallel has lost its moments, and lies 65 meV per spin above this order in r²SCAN, which is far less than parallel spins do in the model. So its spins don't follow the model, and none of these values can be relied on.", "In this calculation it is a metal. The moment on Ru (0.35 μB) counts as induced, and not as a spin. Induced moments are by Hirshfeld's partitioning.", "All of one atom's couplings add up to: V +228, Cr +791 meV. In such a sum each counts as positive where it favours this order. The model fades them out between 12 and 24 Å, and each sum is of the faded ones, though the chief couplings are given whole. In the model, parallel spins lie 613 meV per spin above this order, with the structure held.", "In the model this order is stable against every small turn, so no spiral, canting or other order lies lower.", "Pairs with the small moments of V carry 46% of the couplings. Such moments change their size as they turn, which the model leaves out, so the temperatures are rough.", "The magnons are from linear spin-wave theory without anisotropy. The higher magnons would be broadened by the electrons' spin flips.", "The response is on a k-mesh of 867 points, with a smearing of 0.1 eV.", "A metal's distant couplings converge slowly. In our test on 142 metals of up to 16 atoms, by the force theorem, a k-mesh 1.5 times as fine, with the couplings faded out by 36 Å, changed the mean-field temperature by a median 1%. It changed those stiffnesses and magnon speeds that we would give as values by a median 3%, and one in ten by over 14%, and it reversed the order's stability against small turns in 9 of the metals."]}, "run_times": {"this_property": ["r²SCAN single point (12 atoms, 98 k-points, spin-polarised, light settings): 8 s on 4 vCPUs (Intel Xeon).", "r²SCAN single point with exchange couplings (12 atoms, 867 k-points, spin-polarised): 10 min on 16 vCPUs (Intel Xeon).", "UppASD, classical Heisenberg Monte Carlo temperature scan with the model's ground state and spin waves (8 spins and 11,788 couplings per cell, supercells of some thousands of spins): 43 min on 4 vCPUs (AMD EPYC).", "Together these used 5.6 vCPU-hours."]}}